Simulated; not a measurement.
{"film": "amorphous In–Ga oxide (In:Ga = 1:2)", "defect": "an oxygen vacancy", "method": "Plane-wave PAW DFT in VASP 6.6.1, with the potentials In_d, Ga_d_GW, Zn, O and H, at 450 eV, in a periodic amorphous cell of about 72 metal atoms, made self-consistent at the one k-point (¼, ¼, ¼). Each run begins with a rough one in PBEsol, which in a charged cell gives a BRMIX warning, as it starts from neutral atoms. Every run is a single point at a structure that r²SCAN relaxed in our DFT code, in a cell that a learned potential had quenched. A defect's structure is a minimum from a search about one site. It needn't be the lowest there, nor its charge the stable one. The cell has one defect for about 100 O, and a uniform background cancels any charge. Its O are matched to the perfect film's by the least movement, which also names any vacant site, and a distance from the defect is from the nearest of that site and its H. The O K edge is the absorption of X-rays by one O's 1s electron, in the dipole approximation, as the mean of three polarisations. The cell is made self-consistent, without spin, with a whole 1s electron or half of one taken from that O and from the cell, in the meta-GGA r²SCAN or LAK. With that density held, the empty levels are found at four special k-points. A line's energy is its level, plus the cost in total energy of the whole hole in the same functional, plus one constant for each method, which puts crystalline ZnO's highest peak at 537.6 eV, the median of seven published spectra, which span 1.1 eV. Lines are Gaussians, 1 eV wide at half height, and there are no vibrations or excitations of a second electron. Everything is for 528 to 548 eV. The edge is where the cross-section first reaches 0.25 Mb, the mean energy is weighted by it, and a peak is a maximum that stands out by 3% of the highest. An initial-state shift is the depth of r²SCAN's 1s level with no hole, less the mean in the perfect cell. For that, the levels of the half of the atoms that lie furthest from the defect are aligned with the perfect cell's. The O is the hydroxyl's, or at a vacancy the one within 4 Å whose level the vacancy changes most, up or down. It's compared with the O at the same site of the perfect film. A film's spectrum would be the mean over all its O. In, Ga and Zn count as bonded to O within 2.65, 2.35 and 2.5 Å, and to H within 2.45, 2.2 and 2.25, and H to O within 1.3.", "film's_making": "The film is modelled by 8 cubic, periodic and stoichiometric cells of 180 atoms, with no surface and no hydrogen of their own. A learned potential cooled each from a melt, at 10 K/ps from 1,900 to 700 K, at no pressure. r²SCAN relaxed the cells to zero pressure, though a cube keeps a shear stress of about 1 GPa, and aged them: it put a vacancy (neutral, and +2) or a proton at each O, or a hydride beside each metal atom, relaxed, undid that and relaxed again, and kept any form that was over 0.04 eV lower with no O–O or metal–metal bond. A wider search can still find lower ones. A sputtered or ALD film isn't made so, and its structure may differ.", "known_errors": "At three sites in r²SCAN with a whole hole, a 3×3×3 mesh in place of the four k-points changed the cross-section by 1% on average, and moved the edge and peaks by at most 0.1 eV, though a faint peak can come or go. No larger cell was tried, and no second code has repeated a spectrum.", "lab_check": "Six measured peaks of crystalline β-Ga₂O₃, In₂O₃ and Mg(OH)₂ were compared with our nearest ones. On the scale that we had fixed beforehand, from the highest peaks of ZnO and MgO, r²SCAN's with a whole hole were 1.0 eV off on average, or 30% of the peaks' spacing, which misses our bar of 15%. That matched different peaks of MgO, so after seeing the spectra we set the scale here on ZnO alone. On it the miss is 0.5 eV (15%) with a whole hole in either functional, which is no fresh test. Half a hole does as well on the oxides, but gives no separate first peak in the hydroxide. The heights weren't checked, and we found no measured spectrum of a film like these or of a defect.", "series": "O K edges: oxygen vacancies in amorphous In–Ga oxide (In:Ga = 1:2)", "cell": {"name": "cell 4, site 116", "atoms_with_no_defect": "In24 Ga48 O108", "side_Å": 13.1, "film's_density_g/cm³": 5.82}, "charge": "0", "metals_about_the_vacant_site_in_the_perfect_film": "InGa2", "atoms_within_4_Å_of_the_defect_or_described_below,_by_their_numbers_in_this_cell,_xyz_in_Å": "the vacant site: 0.00 0.00 0.00; Ga 69: 0.96 1.17 0.05; In 22: -0.70 0.02 -1.74; O 136: 1.61 0.29 1.69; Ga 24: 0.41 -1.00 2.14; O 79: -0.15 -2.37 1.01; O 127: 2.55 1.12 -0.98; O 175: 0.70 2.86 0.73; O 102: -2.67 -1.58 -0.05; O 167: -1.18 -0.50 2.85; In 18: 0.75 -2.98 -0.76; O 109: 0.45 1.63 -2.77; O 95: 2.64 -1.91 0.04; O 157: -0.91 -2.41 -2.03; O 170: 1.95 -0.72 -2.73; O 91: -2.69 0.49 -2.09; Ga 31: 3.29 -0.61 -1.22; In 3: -2.18 -2.35 1.80; O 151: -1.32 3.43 -1.40", "O": "atom 136", "is": "the most changed O within 4 Å", "neighbours_(and_how_many_O_each_metal_has)": "Ga at 1.82 Å (4 O), Ga at 1.96 Å (3 O), In at 2.10 Å (5 O)", "from_the_defect_Å": 2.35, "in_the_perfect_film": "Ga at 1.91 Å (4 O), Ga at 1.91 Å (5 O), In at 2.12 Å (6 O), In at 2.58 Å (6 O)", "moved_from_there_Å": 0.31, "initial-state_shift_in_r²SCAN_eV": 0.56, "of_which_the_change_from_the_perfect_film_eV": 0.45, "absorption_in_the_perfect_film": {"cross-section_in_Mb_at_every_0.5_eV_from_528_eV": {"r²SCAN, whole hole": "0.00 0.00 0.00 0.00 0.00 0.00 0.02 0.07 0.13 0.25 0.42 0.71 1.01 1.08 0.99 0.79 0.74 0.87 0.94 0.99 0.85 0.68 0.74 0.84 0.75 0.62 0.55 0.51 0.45 0.39 0.39 0.39 0.35 0.33 0.31 0.29 0.28 0.27 0.25 0.25 0.26", "r²SCAN, half a hole": "0.00 0.00 0.00 0.00 0.00 0.02 0.05 0.10 0.16 0.25 0.40 0.64 0.80 0.89 0.96 0.87 0.85 0.94 1.09 1.14 0.92 0.81 0.96 1.07 1.01 0.91 0.81 0.68 0.57 0.55 0.55 0.48 0.43 0.42 0.39 0.37 0.34 0.31 0.29 0.29 0.32", "LAK, whole hole": "0.00 0.00 0.00 0.00 0.00 0.00 0.03 0.07 0.13 0.24 0.40 0.69 0.97 1.04 0.98 0.80 0.77 0.90 0.95 0.93 0.77 0.62 0.70 0.80 0.72 0.59 0.52 0.49 0.43 0.37 0.38 0.39 0.36 0.34 0.31 0.29 0.28 0.27 0.26 0.25 0.27"}, "peaks_in_eV_(and_Mb)": {"r²SCAN, whole hole": "534.4 (1.08), 537.4 (0.99), 539.5 (0.84)", "r²SCAN, half a hole": "535.0 (0.96), 537.3 (1.16), 539.5 (1.07)", "LAK, whole hole": "534.5 (1.04), 537.2 (0.95), 539.5 (0.80)"}, "edge_eV": {"r²SCAN, whole hole": 532.51, "r²SCAN, half a hole": 532.5, "LAK, whole hole": 532.54}, "mean_energy_eV": {"r²SCAN, whole hole": 538.57, "r²SCAN, half a hole": 538.97, "LAK, whole hole": 538.58}}, "absorption_with_the_defect": {"cross-section_in_Mb_at_every_0.5_eV_from_528_eV": {"r²SCAN, whole hole": "0.00 0.00 0.00 0.00 0.00 0.00 0.04 0.17 0.27 0.38 0.68 0.96 0.93 0.83 0.71 0.63 0.72 0.92 1.02 1.04 0.99 0.80 0.63 0.57 0.54 0.47 0.40 0.36 0.31 0.27 0.27 0.30 0.32 0.32 0.34 0.38 0.40 0.39 0.38 0.38 0.37", "r²SCAN, half a hole": "0.00 0.00 0.00 0.00 0.00 0.02 0.09 0.18 0.26 0.40 0.66 0.89 0.87 0.84 0.77 0.69 0.75 0.97 1.14 1.26 1.22 1.03 0.89 0.83 0.75 0.65 0.57 0.46 0.37 0.35 0.38 0.38 0.36 0.37 0.41 0.44 0.45 0.43 0.42 0.41 0.43", "LAK, whole hole": "0.00 0.00 0.00 0.00 0.00 0.01 0.06 0.19 0.26 0.37 0.67 0.93 0.89 0.79 0.67 0.61 0.72 0.94 1.05 1.02 0.90 0.71 0.59 0.56 0.53 0.46 0.38 0.35 0.30 0.26 0.26 0.30 0.31 0.32 0.34 0.38 0.39 0.39 0.38 0.38 0.37"}, "peaks_in_eV_(and_Mb)": {"r²SCAN, whole hole": "533.6 (0.98), 537.5 (1.04)", "r²SCAN, half a hole": "533.6 (0.91), 537.6 (1.27), 545.8 (0.45)", "LAK, whole hole": "533.6 (0.95), 537.1 (1.05)"}, "edge_eV": {"r²SCAN, whole hole": 531.83, "r²SCAN, half a hole": 531.93, "LAK, whole hole": 531.83}, "mean_energy_eV": {"r²SCAN, whole hole": 538.51, "r²SCAN, half a hole": 538.75, "LAK, whole hole": 538.51}}, "change_from_the_perfect_film_eV": {"edge": {"r²SCAN, whole hole": -0.68, "r²SCAN, half a hole": -0.57, "LAK, whole hole": -0.71}, "mean energy": {"r²SCAN, whole hole": -0.05, "r²SCAN, half a hole": -0.22, "LAK, whole hole": -0.07}}, "run_times": ["r²SCAN ground state, with core levels and field gradients, in VASP, 2 runs (179 to 180 atoms): 510 to 738 s each on 16 vCPUs (AMD EPYC, Intel Xeon).", "r²SCAN single point with a core hole, and its absorption at that density, in VASP, 2 runs (179 to 180 atoms): 2,987 to 3,246 s each on 16 vCPUs (AMD EPYC).", "r²SCAN single point with half a core hole, and its absorption at that density, in VASP, 2 runs (179 to 180 atoms): 2,918 to 3,030 s each on 16 vCPUs (AMD EPYC, Intel Xeon).", "LAK single point with a core hole, and its absorption at that density, in VASP, 2 runs (179 to 180 atoms): 2,981 to 3,203 s each on 16 vCPUs (AMD EPYC, Intel Xeon).", "LAK ground state, with core levels and field gradients, in VASP, 2 runs (179 to 180 atoms): 792 to 946 s each on 16 vCPUs (AMD EPYC, Intel Xeon)."]}